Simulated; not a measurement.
{"formula": "Ti3O5", "space_group": "Cmcm", "property": "a calculation that gave no result", "of": {"calculation": "a search for hops in a learned potential", "settings": {"ion": "O", "by": "vacancy"}}, "method": {"name": "a search for hops in a learned potential, for the crystal as relaxed in r²SCAN+U (U = 1.4 eV on Ti)", "program": "UPET 0.3.1, and the DFT code"}, "notes": ["The remaining notes are on the crystal's structure and ground state.", "r²SCAN+U can choose the wrong magnetic order, or give one to a crystal that really has none.", "A U can give moments to a compound with one d electron that really has none, as it does the metal SrVO₃, and VO₂, whose ions really pair."], "caution": "The crystal's structure or ground state is in some doubt; see the notes after the results.", "structure": {"cell": {"a": 3.76, "b": 9.893, "c": 10.068}, "sites": [["Ti", "4c", 0, 0.2018, 0.25], ["Ti", "8f", 0, 0.1275, 0.5601], ["O", "4c", 0, 0.7815, 0.25], ["O", "8f", 0, 0.0531, 0.1209], ["O", "8f", 0, 0.3188, 0.065]], "relaxed_in": "r²SCAN+U (U = 1.4 eV on Ti)", "starting_structure": "a calculated one from the Materials Project"}, "ground_state": {"method": "r²SCAN+U", "program": "dft", "energy_above_hull_meV_per_atom": 11, "magnetic_order": "antiferromagnetic"}, "notes_on_the_results": {"notes": ["No barrier is given for O by vacancies, since the search in the learned potential failed to reach the saddle of a hop that may decide the barrier. So DFT had no sound path to calculate. The search ran in the learned potential PET-OMat, in a supercell of 64 atoms that repeats every 7.5 Å, with the crystal's lattice held. The vacancy and its saddles were then relaxed again in a cell of 256 atoms (14.6 Å), whose energies are given. The potential has no notion of charge. The vacancy is lowest at O3. It is 0.35 eV higher at O1 and 0.55 eV higher at O2. Energies are counted from the vacancy's lowest form. The vacancy's lowest hops are one from O2 to O2, of 2.65 Å along ⟨012⟩, with its saddle at 1.04 eV; one from O3 to O1, of 3.32 Å in the bc plane, at 1.33 eV; one from O3 to O1, of 2.67 Å, at 1.41 eV; one from O3 to O2, of 2.94 Å, at 1.46 eV; one from O3 to O3, of 3.82 Å in the bc plane, at 1.61 eV. Of 15 candidate hops, 7 were followed to a saddle. As the potential relaxes them, without DFT, the hops that it followed to a saddle cross the crystal in the ac plane at 1.41 eV, which is at best an upper limit. That figure doesn't count as a value. Halfway along, and roughly relaxed by the potential in the smaller cell, one hop whose saddle wasn't reached lies at 1.35 eV. The search broke down there, so that is no result. Its band had its highest image at 1.44 eV when given up, which is no result either. Every barrier, place, length and energy here, but the perfect crystal's, comes from structures that the learned potential relaxed and DFT didn't. Fixed settings of the search for hops, unless a run says otherwise: BFGS relaxes the defect's forms to 0.015 eV/Å or for 150 steps, whichever comes first. Each hop is first relaxed halfway along, in up to 5 of the roomiest ways past the atoms in between. Only hops that may bear on a barrier, and a few more, get a band, by one of those ways. Another way gets one only if its middle lies below that band's top, so a lower way can be missed. A band starts with 5 to 9 images between its ends, and has springs of 1 eV/Å² and the improved tangent. FIRE moves it to 0.3 eV/Å or for 25 steps, and then, with its top image climbing and looser limits for the others, to 0.04 eV/Å or for 80 steps. A band that passes a resting place is split there. A top image that hasn't settled is then moved on its own, by BFGS. A hop is given up if its ends relax to other places, if over 0.12 eV/Å is left on its top image, or if an atom jumps over 2.2 Å between images. In a larger cell BFGS relaxes each form and saddle to 0.01 eV/Å or for 110 steps, with a saddle kept from moving along its band. Any band still running 120 minutes into the search is stopped, and so is any relaxation at 180 minutes. Within one search, any second potential only recalculates the energies, with no atom moved, and its figures aren't given here.", "The remaining notes are on the crystal's structure and ground state.", "The crystal lies 11 meV per atom above another structure of this formula, one from our own calculations in space group Cmc2_1."]}, "run_times": {"this_calculation": ["The learned potential PET-OMat, relaxations and nudged elastic bands for a vacancy's hops, then single points of the smaller cell in MACE-MPA-0 (63 atoms, at least 7 paths, minima and saddles relaxed again with 255 atoms): 12 min on 16 vCPUs (AMD EPYC)."]}}